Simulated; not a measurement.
{"formula": "Ge2Sb2Te5", "space_group": "P-3m1", "property": "thermal expansion", "method": {"name": "the quasi-harmonic approximation to first order (Grüneisen's relation), by finite displacements in r²SCAN+rVV10", "program": "The DFT code for the forces and stresses, with our own scripts for the phonons and their sums", "known_error": "In our test of r²SCAN+rVV10 on four simple layered crystals, none of them a halide, a metal or a magnet, the mean coefficient was up to 15% from the measured one, and an axis's up to a third."}, "notes": ["The phonons are frozen waves at the 6 distinct wavevectors of a superlattice 12.6 Å across, in supercells of up to 54 atoms, with the crystal pulled and pushed by up to 0.8%. The modes that bend and part the layers lie in a small part of the zone, so our own scripts interpolate the force constants to a dense mesh, leaving out the long-range field of any polar mode.", "The modes and the stiffness are kept as at 0 K, so above 300 K a real crystal's coefficient usually rises further than these do.", "The full quasi-harmonic approximation, which lets the crystal soften as it swells, is no surer than the first order. Here the full approximation takes each frequency as a straight line in the strain. In our test on seven cubic crystals, a fifth to a third of its rise over the first-order value came from that simplification.", "The listed modes are at the volume of 0 K, and their Grüneisen parameters are for pressure from all sides. A single mode's is less sure than a group's, above all at a low frequency.", "In a metal the axes are much less sure than their mean.", "Left out are defects, melting and other changes of phase, and any anharmonicity beyond the modes' shift with strain.", "A mean coefficient is over the directions, and at one temperature unless a range is named. The bulk moduli are Reuss's bound. Those at 0 and 300 K are the static lattice's at those temperatures' volumes, so they have only the softening that comes from swelling. The modes are grouped by frequency, and their Grüneisen parameters are weighted by heat capacity. Those, the thermal pressures and any compliances are at the volume of 0 K with zero-point motion, and the mean coefficient is the thermal pressure over three times the modulus there.", "Wavevectors q are in the reciprocal axes of the conventional cell.", "The values leave out spin–orbit coupling."], "caution": "Some of these results are doubtful; see the notes after them.", "structure": {"cell": {"a": 4.212, "c": 17.706}, "sites": [["Ge", "2c", 0, 0, 0.3343], ["Sb", "2d", "1/3", "2/3", 0.1138], ["Te", "1a", 0, 0, 0], ["Te", "2d", "1/3", "2/3", 0.4136], ["Te", "2d", "1/3", "2/3", 0.7878]], "relaxed_in": "r²SCAN+rVV10", "starting_structure": "a calculated one from the Materials Project"}, "values": {"mean_linear_expansion_at_300_K_1e-6_per_K": 17.2, "expansion_by_axis_at_300_K_1e-6_per_K": {"a": 10.5, "b": 10.5, "c": 31}, "thermal_pressure_by_axis_at_300_K_MPa_per_K": {"a": 1.6, "b": 1.6, "c": 1.4}, "compliances_at_0_K_per_TPa": {"S11 + S12": 12.8, "S13": -7.34, "S33": 37.9}, "mean_linear_expansion_by_temperature_1e-6_per_K": {"100 K": 15.6, "200 K": 17.0, "300 K": 17.2, "400 K": 17.3, "500 K": 17.3, "700 K": null, "1000 K": null, "1300 K": null}, "mean_linear_expansion_from_300_to_1000_K_1e-6_per_K": null, "fully_quasi_harmonic_expansion_at_300_K_1e-6_per_K": 21, "electrons_part_of_expansion_1e-6_per_K": -0.1, "mean_gruneisen_parameter_at_300_K": 1.12, "mean_frequency_by_third_of_the_modes_cm-1": {"lowest": 52, "middle": 94, "highest": 143}, "gruneisen_parameter_by_third_of_the_modes": {"lowest": 1.7, "middle": 1.2, "highest": 0.5}, "part_of_mean_expansion_by_third_of_the_modes_1e-6_per_K": {"lowest": 8.6, "middle": 6.0, "highest": 2.7}, "thermal_pressure_at_300_K_MPa_per_K": 1.5, "zero_point_swelling_percent_of_volume": 0.29, "volume_at_300_K_Å3_per_atom": 30.72, "density_at_300_K_g_per_cm3": 6.17, "static_bulk_modulus_GPa": 30, "bulk_modulus_at_0_K_GPa": 29, "bulk_modulus_at_300_K_GPa": 25, "heat_capacity_at_constant_pressure_at_300_K_J_per_K_mol_atoms": 24.9, "specific_heat_at_300_K_J_per_g_K": 0.219, "electrons_part_of_heat_capacity_J_per_K_mol_atoms": 0.1, "calculated_wavevectors": [{"at": "Γ", "modes_as_cm-1_and_gruneisen_parameter": [[33, 3.5], [33, 3.5], [34, 4.0], [34, 4.0], [44, 4.9], [46, 4.0], [51, 2.7], [51, 2.7], [73, 2.4], [90, 1.4], [90, 1.4], [97, 0.1], [97, 0.1], [99, 0.7], [99, 0.7], [114, 0.6], [144, 0.5], [144, 0.5], [146, 0.6], [146, 0.6], [156, 0.2], [168, 0.1], [188, 0.28], [188, 0.34]]}, {"at": "A", "modes_as_cm-1_and_gruneisen_parameter": [[12, 6.8], [12, 6.8], [17, 7.8], [28, 2.0], [28, 2.0], [32, 2.7], [39, 5.3], [39, 5.3], [50, 2.2], [50, 2.2], [54, 5.6], [72, 1.9], [91, 1.4], [91, 1.4], [98, 0.2], [98, 0.2], [100, 0.8], [100, 0.8], [116, 0.7], [144, 0.5], [144, 0.5], [146, 0.6], [146, 0.6], [161, 0.5], [169, 0.2], [188, 0.32], [188, 0.31]]}, {"at": "q = (1/3, 0, 0)", "modes_as_cm-1_and_gruneisen_parameter": [[42, 0.9], [43, 0.4], [50, 2.6], [53, 1.9], [54, 1.1], [55, 1.4], [55, 2.7], [63, 2.0], [68, 0.6], [75, 1.1], [77, 1.5], [85, 1.4], [91, 1.5], [96, 1.6], [98, 1.2], [99, 1.3], [104, 0.8], [113, 0.8], [119, 0.8], [129, 0.5], [131, 0.7], [133, 0.9], [137, 0.3], [146, 0.5], [152, 0.3], [172, 0.29], [172, 0.31]]}, {"at": "q = (1/3, 0, 1/2)", "modes_as_cm-1_and_gruneisen_parameter": [[42, 1.1], [43, 0.4], [49, 1.9], [51, 0.7], [53, 2.7], [55, 2.0], [59, 2.2], [61, 1.4], [68, 0.5], [76, 1.4], [79, 1.6], [84, 1.1], [90, 1.4], [95, 1.6], [97, 1.1], [99, 1.2], [104, 0.7], [113, 0.8], [119, 0.8], [129, 0.5], [132, 0.7], [133, 0.9], [137, 0.3], [147, 0.5], [152, 0.4], [172, 0.32], [172, 0.27]]}, {"at": "K", "modes_as_cm-1_and_gruneisen_parameter": [[49, 1.3], [49, 1.3], [64, 1.6], [64, 1.6], [65, 0.4], [73, 1.2], [73, 0.7], [73, 0.7], [74, 0.6], [79, 2.8], [85, 1.0], [85, 1.0], [89, 1.2], [97, 1.4], [97, 1.4], [109, 0.9], [109, 0.9], [110, 0.6], [117, 1.1], [117, 1.1], [125, 0.5], [135, 0.1], [137, 0.4], [141, 0.8], [141, 0.8], [153, 0.4], [153, 0.4]]}, {"at": "H", "modes_as_cm-1_and_gruneisen_parameter": [[49, 1.3], [49, 1.3], [65, 1.7], [65, 1.7], [67, 0.9], [68, 0.2], [73, 0.8], [73, 0.8], [79, 1.8], [80, 2.8], [85, 1.0], [85, 1.0], [86, 0.7], [97, 1.4], [97, 1.4], [109, 0.9], [109, 0.9], [110, 0.7], [117, 1.1], [117, 1.1], [126, 0.5], [136, 0.3], [136, 0.3], [142, 0.8], [142, 0.8], [153, 0.4], [153, 0.4]]}]}, "measured": ["Measured: bulk modulus 44 GPa (trigonal, 298 K, Birch-Murnaghan fit, K' fixed at 4, high-pressure X-ray diffraction).", "Measured: density 6.441 g/cm³ (trigonal, X-ray density).", "Measured on Ge2Sb2Te5 (phase not stated): heat capacity 210 J/(mol K).", "Measured on Ge2Sb2Te5 (phase not stated): heat capacity 220 J/(mol K).", "Measured on Ge2Sb2Te5 (phase not stated): linear thermal expansion coefficient 23.5 10⁻⁶/K (300 to 900 K)."], "ground_state": {"method": "r²SCAN+rVV10", "program": "dft", "energy_above_hull_meV_per_atom": 29, "magnetic_order": "none"}, "notes_on_the_results": {"notes": ["As a check, a set that samples the zone more coarsely (the 4 distinct wavevectors of a superlattice 8.4 Å across, in supercells of up to 18 atoms) gives a mean coefficient of 18.6 × 10⁻⁶/K and a mean Grüneisen parameter of 1.21. Along an axis the two sets' coefficients differ by up to 5.6 × 10⁻⁶/K.", "By 700 K its length along an axis has changed by over 1.7%, beyond which this first-order theory isn't trusted. At face value, and if the crystal stays solid, its mean coefficients in 10⁻⁶/K are 17.3 at 700 K, 17.2 at 1000 K, 17.1 at 1300 K and an average of 17.3 from 300 to 1000 K, none of which is counted as a result.", "In the coarser set of wavevectors, the Grüneisen parameters of the groups of modes differ by up to 0.50, and their mean frequencies by up to 2%.", "Modes with a negative Grüneisen parameter cancel under 1% of what the rest adds to the mean coefficient. In the coarser set that share is 0%.", "In DFT the crystal has no imaginary mode at the wavevectors that were calculated for these numbers, at the volume that it has at rest. The electrons are smeared by 0.25 eV, which can hide an instability that comes from states near the Fermi level. But in the learned potentials PET-OMAD, PET-MAD and PET-OMat, which relax the structure in place of DFT, the crystal has imaginary modes of 13i, 15i and 15i cm⁻¹ at rest or under a slight strain. None of the distortions that DFT tried, frozen in with nothing relaxed, lowers its energy noticeably. If it has a very soft mode after all, so few wavevectors miss what that adds.", "A separate calculation of its harmonic spectrum, by frozen waves, found no imaginary mode at its own wavevectors.", "The remaining notes are on the crystal's structure and ground state.", "Another structure of this formula, one from the Materials Project in space group P-3m1 too but with its atoms arranged differently, lies 6 meV per atom below the crystal.", "The ground state's bands, in r²SCAN+rVV10, touch or overlap only slightly, and that functional can close a real gap.", "Spin–orbit coupling takes the ground state's density of states at the Fermi level from 0.06 to 0.03 per eV per atom."]}, "run_times": {"this_property": ["The learned potential PET-OMAD, relaxation, and quasi-harmonic phonons in supercells (9-atom unit cell): 94 s on 4 vCPUs (AMD EPYC).", "The learned potential PET-MAD, relaxation, and quasi-harmonic phonons in supercells (9-atom unit cell): 1.9 min on 4 vCPUs (AMD EPYC).", "The learned potential PET-OMat, relaxation, and quasi-harmonic phonons in supercells (9-atom unit cell): 98 s on 4 vCPUs (AMD EPYC).", "The learned potential PET-MAD, search for soft phonons and shears in small supercells, with nothing relaxed (9-atom unit cell, 4 irreducible q-points): 24 s on 4 vCPUs (AMD EPYC).", "The learned potential PET-OMat, search for soft phonons and shears in small supercells, with nothing relaxed (9-atom unit cell, 4 irreducible q-points): 19 s on 4 vCPUs (AMD EPYC).", "r²SCAN+rVV10 single point, 293 runs: from 7 s (9 atoms, 441 k-points) to 1.8 min (54 atoms, 24 k-points) on 16 vCPUs, summing to 3.1 h.", "r²SCAN+rVV10 single point, 18 runs (9 atoms, 300 k-points): 14 to 22 s each on 4 vCPUs (AMD EPYC), summing to 5.6 min.", "Together these used 50 vCPU-hours."]}}